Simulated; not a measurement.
{"formula": "CsMgZn3P3", "space_group": "Pmm2", "property": "refractive index and optical absorption", "method": {"name": "r²SCAN by independent particles, moved to HSE06's gap, without excitons, local fields, phonons or spin–orbit coupling", "program": "dft", "known_error": "In our tests on 54 crystals with direct gaps over 1.2 eV, it missed the refractive index measured below the gap by 3% on average, while Abbe numbers were about a quarter too high, and absorption near the edge was often only half the measured."}, "notes": ["The onsets share the error of HSE06's gap. In our tests on 150 semiconductors to which it gave 1 to 4 eV, HSE06 missed the measured gap by 0.3 eV on average, and was up to about 1 eV too narrow in ionic ones."], "caution": "Some of these results are doubtful; see the notes after them.", "values": {"refractive_index_at_long_wavelengths": 2.82, "electronic_permittivity": 7.94, "refractive_index_at_589_nm": 3.13, "refractive_index_at_589_nm_by_polarisation": {"along a": 3.14, "along b": 3.2, "along c": 3.03}, "birefringence_at_long_wavelengths": 0.105, "birefringence_at_589_nm": 0.172, "abbe_number": null, "onset_of_direct_absorption_at_1_per_μm_eV": 2.35, "onset_above_band_gap_eV": 1.02, "onset_of_direct_absorption_at_10_per_μm_eV": 3.16, "direct_absorption_at_589_nm_per_μm": 0.59, "efficiency_of_an_ideal_solar_cell_0.5_μm_thick_by_direct_absorption_percent": 14.5}, "structure": {"cell": {"a": 4.078, "b": 4.179, "c": 10.462}, "sites": [["Cs", "1a", 0, 0, 0], ["Mg", "1c", 0.5, 0, 0.3558], ["Zn", "1b", 0, 0.5, 0.3481], ["Zn", "1b", 0, 0.5, 0.6561], ["Zn", "1c", 0.5, 0, 0.656], ["P", "1a", 0, 0, 0.5075], ["P", "1d", 0.5, 0.5, 0.2278], ["P", "1d", 0.5, 0.5, 0.7748]], "relaxed_in": "r²SCAN", "starting_structure": "a calculated one from the Open Quantum Materials Database"}, "ground_state": {"method": "r²SCAN", "program": "dft", "energy_above_hull_meV_per_atom": 6, "magnetic_order": "none"}, "notes_on_the_results": {"notes": ["Every transition is moved up by 0.48 eV, which makes the least direct gap 1.32 eV, as in HSE06. That is also its band gap.", "The transition across r²SCAN's least direct gap, at Γ, is weak: its Kane energy 2|p|²/m is 0.18 eV, as a mean over polarisations (0.04 along a, 0.17 along b and 0.34 along c). That is summed over the 3 transitions within about 0.03 eV of the lowest. The first transition at that point whose mean Kane energy is 1 eV or more lies 1.35 eV higher.", "Direct absorption that is under 1 per μm, but can still matter in a thick piece, begins at the least direct gap of 1.32 eV.", "Some polarisation reaches 1 per μm at 2.14 eV, and at 2.54 eV all of them do, a spread of 0.40 eV. By axis, it is first reached at 2.54 eV along a, 2.14 eV along b and 2.32 eV along c.", "Up to 8 eV, the mean ε₂, smoothed by 0.1 eV, has a peak of 18 at 4.5 eV.", "Light of 589 nm lies above the direct gap, so the index there is the real part of a complex one, which we haven't tested and which can change fast with the wavelength. The mean index rises by 0.3011 from 656 to 486 nm, for an Abbe number of 7.1, which doesn't count, since the crystal absorbs at or near those wavelengths.", "Sunlight (AM1.5G) offers 35.4 mA/cm² above the band gap of 1.32 eV, of which a film 500 nm thick on a mirror, with no reflection at its front, absorbs 15.7. With only the radiative loss of a perfect absorber with that gap, a film's efficiency would be 14.5%.", "The remaining notes are on the crystal's structure and ground state.", "At its size, the gap in r²SCAN is typically 20 to 40% too narrow, by our tests, and can be under half the real one."]}, "run_times": {"this_property": ["HSE06 single point with band energies (8 atoms, 96 k-points, bands at 1 k-point): 34 s on 16 vCPUs (Intel Xeon).", "r²SCAN single point with independent-particle optics (8 atoms, 196 k-points, 98-point k-mesh for the optics, 69 bands, k·p interpolation between the k-points): 1.9 min on 4 vCPUs (Intel Xeon).", "r²SCAN single point with independent-particle optics (8 atoms, 196 k-points, 1 k-point for the optics, 13 empty bands): 46 s on 4 vCPUs (Intel Xeon).", "Together these used 20 vCPU-minutes."]}}